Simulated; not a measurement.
{"formula": "ScPd4Sb", "space_group": "C2/m", "property": "electric field gradients and quadrupole couplings", "method": {"name": "r²SCAN", "program": "our DFT code", "known_error": "In our tests on 74 crystals, 83 quadrupole couplings of various elements lay typically 10% from the measured ones, and within 25% four times in five, though small ones can be far off."}, "notes": ["The gradients are for atoms at rest. Vzz is the tensor's principal value of largest size. A coupling is the size of eQVzz/h, for the isotope's tabulated quadrupole moment Q (Stone, IAEA, INDC(NDS)-0833, 2021). A site's number counts its element's sites in the structure's order.", "Spin–orbit coupling is left out, which can move the gradients at and beside Sb. In our tests it moved some heavy elements' by next to nothing, and Bi's in Bi₂Se₃ by over half."], "caution": "Some of these results are doubtful; see the notes after them.", "values": {"sites": {"Sc": {"Vzz_1e21_V_per_m2": 0.69, "asymmetry": 0.79, "isotope": "45Sc", "quadrupole_coupling_size_MHz": 3.66, "highest_NQR_line_MHz": 0.734}, "Pd1": {"Vzz_1e21_V_per_m2": 4.45, "asymmetry": 0.24, "isotope": "105Pd", "quadrupole_coupling_size_MHz": 71.0, "highest_NQR_line_MHz": 21.1}, "Pd2": {"Vzz_1e21_V_per_m2": 2.28, "asymmetry": 0.32, "isotope": "105Pd", "quadrupole_coupling_size_MHz": 36.3, "highest_NQR_line_MHz": 10.7}, "Sb": {"Vzz_1e21_V_per_m2": -11.2, "asymmetry": 0.73, "Vzz_axis": "towards a neighbouring Sc", "isotope": "121Sb", "quadrupole_coupling_size_MHz": 147, "highest_NQR_line_MHz": 40.6}}}, "structure": {"cell": {"a": 4.755, "b": 8.845, "c": 4.779, "beta": 99.11}, "sites": [["Sc", "2a", 0, 0, 0], ["Pd", "4g", 0, 0.3378, 0], ["Pd", "4h", 0, 0.1633, 0.5], ["Sb", "2d", 0, 0.5, 0.5]], "relaxed_in": "r²SCAN", "starting_structure": "a calculated one from the Alexandria database"}, "ground_state": {"method": "r²SCAN", "program": "our DFT code", "energy_above_hull_meV_per_atom": 71, "magnetic_order": "none"}, "notes_on_the_results": {"notes": ["By Löwdin's projections, Sb's p orbital along the axis of Vzz holds 1.23 electrons, and the two across it 1.13 each on average. These counts move charge from anions to cations, so they compare only between sites with like neighbours, and to about 0.03 electron. In our tests an imbalance of under 0.2 electron followed the gradient poorly.", "The gradient at Pd1 and Pd2 is what is left of large parts that cancel. In our repeats of gradients over 0.3 × 10²¹ V/m² that passed our other checks, our DFT code's and VASP's sizes differed by over a quarter at 3 of 36 sites of Pd and 12 of 55 of Pt.", "At Sc, Pd1 and Pd2, a coarser mesh of k-points may change the gradient by up to a quarter, or by 0.04 × 10²¹ V/m² where it is small."]}, "run_times": {"this_property": ["Our DFT code, r²SCAN single point with electric field gradients, 2 runs (6 atoms): 18 s (2,100 k-points) and 21 s (4,320 k-points) on 16 vCPUs (AMD EPYC).", "Our DFT code, r²SCAN single point (6 atoms, 972 k-points): 59 s on 4 vCPUs (Intel Xeon).", "Together these used 14 vCPU-minutes."]}}